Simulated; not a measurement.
{"formula": "YScGeO5", "space_group": "C2/c", "property": "phonon spectrum", "method": {"name": "harmonic phonons by finite displacements in r²SCAN", "program": "Our DFT code for the forces and phonopy 4.13 for the interpolation, with our own scripts for the force constants and sums", "known_error": "In our tests of r²SCAN, 11 of 136 crystals with a measured structure had an imaginary mode, and in 7 crystals whose lowest mode was at 20i to 73i cm⁻¹, VASP's lay within 9 cm⁻¹ of it."}, "notes": ["The force constants are from frozen waves at 6 distinct wavevectors, on a superlattice that is at least 11 Å across.", "The LO–TO splitting is from Born charges and ε∞ found by perturbation theory in our DFT code with r²SCAN.", "The optical frequencies at Γ are without the shift of the longitudinal modes.", "The zone's boundary is listed only where a wave doubles the cell.", "The dispersion's lines are in the reciprocal axes of the conventional cell, and run from Γ up to the wave that doubles the primitive cell. A point with * is interpolated, which is least sure for the lowest branches, and can make a real mode imaginary. At ζ = 0 the longitudinal modes have their shift for that direction. A mode with * that lies below the lowest calculated one may be the interpolation's own error.", "A negative frequency is an imaginary one.", "Wavevectors q are in the reciprocal axes of the conventional cell. After ≡ comes the shortest equivalent one.", "The remaining notes are on the crystal's structure and ground state.", "The gap in r²SCAN is typically 20 to 30% too narrow, by our tests."], "caution": "Some of these results are doubtful; see the notes after them.", "structure": {"cell": {"a": 6.731, "b": 9.06, "c": 7.179, "beta": 112.46}, "sites": [["Y", "4e", 0, 0.3275, 0.25], ["Sc", "4a", 0, 0, 0], ["Ge", "4e", 0, 0.6734, 0.25], ["O", "4e", 0, 0.0949, 0.25], ["O", "8f", 0.1213, 0.2156, 0.6225], ["O", "8f", 0.1705, 0.4493, 0.9287]], "relaxed_in": "r²SCAN", "starting_structure": "a calculated one from the Alexandria database"}, "values": {"has_imaginary_modes": true, "most_imaginary_frequency_cm-1": -65, "most_imaginary_at": "q = (1/2, 1/2, 0)", "highest_frequency_cm-1": 829, "optical_frequencies_at_gamma_cm-1": [-62, 39, 94, 105, 107, 122, 137, 164, 186, 202, 214, 216, 224, 229, 260, 261, 265, 269, 280, 293, 304, 326, 329, 354, 371, 375, 397, 402, 427, 428, 432, 442, 455, 545, 563, 573, 653, 698, 718, 729, 750, 750, 794, 800, 810], "highest_longitudinal_frequency_at_gamma_cm-1": 823, "frequencies_at_zone_boundary_cm-1": {"q = (1/2, 1/2, 0)": [-65, 39, 75, 78, 125, 134, 135, 138, 144, 162, 174, 177, 189, 201, 215, 219, 226, 231, 240, 266, 278, 282, 300, 309, 324, 334, 344, 367, 397, 397, 411, 419, 425, 453, 471, 484, 544, 571, 595, 661, 715, 727, 747, 758, 778, 794, 796, 823], "q = (1, 0, 0) ≡ (0, 1, 0)": [-62, -47, 51, 106, 117, 123, 143, 145, 161, 178, 189, 197, 200, 224, 229, 229, 232, 240, 241, 252, 256, 270, 276, 305, 322, 324, 336, 387, 392, 400, 413, 418, 447, 450, 451, 466, 547, 587, 588, 645, 729, 735, 744, 771, 782, 784, 796, 819], "q = (1/2, 1/2, 1/2)": [-26, -17, 88, 94, 119, 129, 138, 138, 151, 152, 174, 193, 194, 204, 209, 221, 232, 245, 253, 274, 281, 291, 304, 305, 320, 335, 351, 360, 377, 399, 408, 413, 421, 447, 450, 468, 559, 566, 632, 662, 719, 720, 748, 763, 765, 789, 805, 829], "q = (0, 0, 1/2)": [13, 13, 66, 66, 90, 90, 122, 122, 148, 148, 180, 180, 201, 201, 215, 215, 231, 231, 268, 268, 303, 303, 315, 315, 325, 325, 375, 375, 389, 389, 403, 403, 424, 424, 448, 448, 563, 563, 656, 656, 708, 708, 741, 741, 796, 796, 816, 816], "q = (1, 0, 1/2) ≡ (0, 1, 1/2)": [24, 24, 105, 105, 124, 124, 161, 161, 170, 170, 181, 181, 189, 189, 227, 227, 238, 238, 251, 251, 264, 264, 303, 303, 337, 337, 373, 373, 383, 383, 422, 422, 425, 425, 446, 446, 565, 565, 632, 632, 733, 733, 752, 752, 785, 785, 809, 809]}, "dispersion_cm-1": {"(ζ, 0, 0)": {"ζ = 0": [-62, 0, 0, 0, 39, 94, 107, 116, 122, 137, 164, 194, 203, 216, 224, 229, 229, 260, 261, 265, 271, 284, 293, 326, 329, 354, 370, 371, 387, 397, 402, 427, 432, 442, 455, 504, 547, 563, 573, 653, 718, 729, 743, 750, 794, 800, 800, 810], "ζ = 1/2*": [-55, 30, 84, 96, 107, 126, 142, 142, 153, 174, 176, 183, 186, 191, 201, 203, 222, 247, 263, 268, 271, 283, 300, 317, 318, 323, 343, 376, 395, 405, 411, 418, 424, 439, 471, 486, 547, 573, 586, 662, 722, 732, 742, 755, 781, 790, 802, 817], "ζ = 3/4*": [-63, -23, 81, 102, 121, 122, 144, 150, 162, 167, 170, 188, 202, 205, 214, 222, 231, 245, 255, 258, 265, 277, 294, 301, 315, 322, 330, 386, 399, 404, 410, 426, 433, 435, 463, 475, 547, 581, 587, 654, 731, 734, 749, 750, 779, 784, 811, 811], "ζ = 1": [-62, -47, 51, 106, 117, 123, 143, 145, 161, 178, 189, 197, 200, 224, 229, 229, 232, 240, 241, 252, 256, 270, 276, 305, 322, 324, 336, 387, 392, 400, 413, 418, 447, 450, 451, 466, 547, 587, 588, 645, 729, 735, 744, 771, 782, 784, 796, 819]}, "(0, ζ, 0)": {"ζ = 0": [-62, 0, 0, 0, 39, 94, 105, 120, 122, 137, 164, 186, 202, 214, 216, 224, 229, 261, 265, 269, 280, 286, 297, 304, 326, 329, 354, 375, 397, 402, 427, 428, 432, 442, 455, 485, 545, 573, 619, 653, 698, 718, 750, 750, 790, 800, 810, 823], "ζ = 1/2*": [-74, -19, 46, 74, 103, 120, 138, 149, 150, 153, 157, 187, 194, 195, 210, 223, 224, 244, 257, 270, 271, 288, 293, 295, 331, 338, 344, 378, 393, 399, 407, 424, 441, 441, 463, 486, 546, 570, 611, 648, 712, 725, 747, 759, 786, 798, 800, 822], "ζ = 1": [-62, -47, 51, 106, 117, 123, 143, 145, 161, 178, 189, 197, 200, 224, 229, 229, 232, 240, 241, 252, 256, 270, 276, 305, 322, 324, 336, 387, 392, 400, 413, 418, 447, 450, 451, 466, 547, 587, 588, 645, 729, 735, 744, 771, 782, 784, 796, 819]}, "(0, 0, ζ)": {"ζ = 0": [-62, 0, 0, 0, 89, 94, 107, 116, 122, 137, 164, 192, 204, 216, 220, 224, 229, 260, 261, 265, 277, 281, 293, 326, 329, 331, 354, 371, 397, 402, 417, 427, 428, 432, 442, 455, 563, 573, 651, 653, 701, 718, 729, 750, 794, 800, 810, 814], "ζ = 1/12*": [-62, 12, 16, 26, 89, 91, 113, 113, 124, 137, 163, 192, 203, 215, 215, 228, 231, 257, 262, 263, 280, 282, 294, 326, 329, 332, 353, 372, 397, 402, 416, 423, 432, 432, 440, 455, 563, 573, 651, 653, 701, 717, 729, 749, 794, 800, 810, 814], "ζ = 1/4*": [-58, 35, 42, 64, 89, 90, 107, 132, 137, 141, 155, 194, 198, 210, 211, 226, 237, 246, 256, 268, 289, 293, 300, 323, 327, 344, 344, 376, 395, 401, 407, 422, 426, 430, 440, 453, 562, 570, 653, 655, 703, 713, 734, 747, 794, 798, 813, 815], "ζ = 1/2": [13, 13, 66, 66, 90, 90, 122, 122, 148, 148, 180, 180, 201, 201, 215, 215, 231, 231, 268, 268, 303, 303, 315, 315, 325, 325, 375, 375, 389, 389, 403, 403, 424, 424, 448, 448, 563, 563, 656, 656, 708, 708, 741, 741, 796, 796, 816, 816]}}, "density_of_states": {"bin_width_cm-1": 50, "percent_of_modes": [2, 4, 10, 10, 10, 9, 9, 6, 10, 4, 0, 5, 2, 2, 7, 6, 4], "percent_imaginary": 2.5}, "mean_frequency_cm-1": null, "zero_point_energy_meV_per_atom": null, "vibrational_entropy_J_per_K_mol_atoms": null, "isochoric_heat_capacity_J_per_K_mol_atoms": null}, "ground_state": {"method": "r²SCAN", "program": "our DFT code", "energy_above_hull_meV_per_atom": 69, "magnetic_order": "none"}, "notes_on_the_results": {"notes": ["There are imaginary modes at 4 of the 6 wavevectors that were calculated. The lowest calculated mode is 65i cm⁻¹ at q = (1/2, 1/2, 0). It has 76% of its kinetic energy on Y and 18% on O, and moves the atoms mostly along c. So the crystal would distort at 0 K, unless zero-point motion prevents it. Heat can make such a structure stable, which harmonic phonons can't show.", "The sums over the modes don't count as values, since they need every mode to be real. With every imaginary mode, which is 2.5% of all, taken as a real one of the same size, the sums over the zone give a mean frequency of 369 cm⁻¹, a zero-point energy of 68.7 meV per atom, and at 298 K an entropy of 20.3 and a heat capacity of 18.7 J/(K·mol of atoms). The lowest gap in the spectrum runs from 505 to 544 cm⁻¹."]}, "run_times": {"this_property": ["Our DFT code, r²SCAN single point, 31 runs (16 atoms, 4×4×4 k-mesh): 19 to 38 s each on 4 vCPUs (Intel Xeon), summing to 16 min.", "Our DFT code, r²SCAN single point, 92 runs (32 atoms, 32 k-points): 9 to 37 s each on 16 vCPUs, summing to 33 min.", "Our DFT code, r²SCAN DFPT permittivity and Born charges with their ground state (16 atoms, 48 k-points, further k-points of its own for the field's response): 14 s on 16 vCPUs (Intel Xeon).", "phonopy, phonon spectrum and thermal properties from given force constants (16 atoms): 5 s on 4 vCPUs (AMD EPYC).", "phonopy, phonon density of states from given force constants (16 atoms): 3 s on 4 vCPUs (AMD EPYC).", "phonopy, phonon dispersion from given force constants (16 atoms): 1 s on 4 vCPUs (AMD EPYC).", "Together these used 9.8 vCPU-hours."]}}